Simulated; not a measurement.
{"formula": "BaCoNb2O8", "space_group": "P-1", "property": "electric field gradients and quadrupole couplings", "method": {"name": "r²SCAN+U (U = 2.3 eV on Co)", "program": "dft", "known_error": "In our tests on 74 crystals, none a known magnet or with a U, 83 quadrupole couplings lay typically 10% from the measured ones, but small ones can be far off, and in four salts with nearly degenerate d orbitals Fe's Mössbauer splittings were mostly 1.6 to 3 times too large."}, "notes": ["The gradients are for atoms at rest. Vzz is the tensor's principal value of largest size. A coupling is the size of eQVzz/h, for the isotope's tabulated quadrupole moment Q (Stone, IAEA, INDC(NDS)-0833, 2021). A site's number counts its element's sites in the structure's order.", "The gradients are those of the magnetic state, whose order, uneven filling of the orbitals or slight distortion can give a site a gradient or an asymmetry that the structure's symmetry forbids. Where it makes a site's atoms differ, the largest is given. An NQR line leaves out the hyperfine field of that order, which would split it.", "The remaining notes are on the crystal's structure and ground state.", "In our tests on oxides, the gap in r²SCAN with a U missed measured ones by 0.5 eV on average, and was about as often too wide as too narrow.", "r²SCAN+U can choose the wrong magnetic order, or give one to a crystal that really has none."], "caution": "Some of these results are doubtful; see the notes after them.", "values": {"sites": {"Ba": {"Vzz_1e21_V_per_m2": -19.9, "asymmetry": 0.3, "isotope": "137Ba", "quadrupole_coupling_size_MHz": 113, "highest_NQR_line_MHz": 57.6}, "Co": {"Vzz_1e21_V_per_m2": -13.4, "asymmetry": 0.72, "isotope": "59Co", "quadrupole_coupling_size_MHz": 136, "highest_NQR_line_MHz": 27.6}, "Nb": {"Vzz_1e21_V_per_m2": 8.35, "asymmetry": 0.86, "Vzz_axis": "at 26° to its shortest bond (to O)", "isotope": "93Nb", "quadrupole_coupling_size_MHz": 64.6, "highest_NQR_line_MHz": 10.1}, "O1": {"Vzz_1e21_V_per_m2": 8.26, "asymmetry": 0.14, "isotope": "17O", "quadrupole_coupling_size_MHz": 5.11, "highest_NQR_line_MHz": 1.53}, "O2": {"Vzz_1e21_V_per_m2": 7.29, "asymmetry": 0.13, "isotope": "17O", "quadrupole_coupling_size_MHz": 4.52, "highest_NQR_line_MHz": 1.35}, "O3": {"Vzz_1e21_V_per_m2": 7.52, "asymmetry": 0.26, "isotope": "17O", "quadrupole_coupling_size_MHz": 4.66, "highest_NQR_line_MHz": 1.38}, "O4": {"Vzz_1e21_V_per_m2": -2.07, "asymmetry": 0.46, "isotope": "17O", "quadrupole_coupling_size_MHz": 1.28, "highest_NQR_line_MHz": 0.371}}}, "structure": {"cell": {"a": 4.931, "b": 5.415, "c": 7.437, "alpha": 81.2, "beta": 84.14, "gamma": 63.69}, "sites": [["Ba", "1a", 0, 0, 0], ["Co", "1b", 0, 0, 0.5], ["Nb", "2i", 0.2728, 0.4334, 0.6568], ["O", "2i", 0.0208, 0.2562, 0.6357], ["O", "2i", 0.0503, 0.208, 0.2929], ["O", "2i", 0.4089, 0.7445, 0.5296], ["O", "2i", 0.4096, 0.2982, 0.8791]], "relaxed_in": "r²SCAN+U (U = 2.3 eV on Co)", "starting_structure": "a calculated one from the Alexandria database"}, "ground_state": {"method": "r²SCAN+U", "program": "dft", "energy_above_hull_meV_per_atom": 147, "magnetic_order": "antiferromagnetic", "kind_of_order_is_decided_in_this_method": false}, "notes_on_the_results": {"notes": ["By Löwdin's projections, Nb's d orbitals hold 3.11 electrons, and dxy + dx²−y² − (dxz + dyz)/2 − dz² is −0.11, with z along the axis of Vzz. These counts move charge from anions to cations, so they compare only between sites with like neighbours, and to about 0.03 electron. A positive imbalance makes Vzz more positive, but uneven p orbitals, which aren't counted, often outweigh it.", "Where the asymmetry is near 1, Vzz's sign and axis say little.", "The remaining notes are on the crystal's structure and ground state.", "The magnetic order is undecided, since the lowest states are too close to rank with confidence.", "The gap depends on the order: in r²SCAN+U and on the same k-points, another state, with a net moment of 1.0 μB per formula unit, has a gap that is 0.12 eV narrower.", "The electrons with a U may settle in several states, and this is the lowest that a search found in this cell."]}, "run_times": {"this_property": ["r²SCAN+U single point with electric field gradients (24 atoms, 140 k-points, spin-polarised): 59 s on 16 vCPUs (AMD EPYC).", "r²SCAN+U single point (24 atoms, 140 k-points, spin-polarised): 2.0 min on 16 vCPUs (AMD EPYC).", "Together these used 48 vCPU-minutes."]}}